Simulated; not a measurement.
{"material": "amorphous SiO₂/largely crystalline HfO₂ with an oxide layer of 50% Mo and 50% Yb", "family": "dipole layers between amorphous silica and largely crystalline hafnia", "design": {"dopant": "Yb", "codopant": "Mo", "share": 50}, "added_cations_1e14_per_cm2": {"Mo": 3.63, "Yb": 3.63}, "method": "Learned potentials made this structure. NEP89 quenched the two films, and PET-MAD relaxed them, and then, with every mass set to 25 u, melted the middle of the stack at 5000 K, held it at 3200 K for 4.5 ps, cooled it to 1400 K in 9 ps and then to 100 K, and relaxed it. r²SCAN in VASP at 420 eV (PAW, Γ point, dipole correction) then relaxed it for up to 12 steps, towards 0.12 eV/Å. Atoms tagged 0 stayed where the potentials put them, and those tagged 2 moved as one body. A threshold shift is the vacuum step of a blank, which is the same stack with a layer of HfO₂, less this stack's. The learned potential is poor for open 4f shells, so it melted Lu in place of Yb, and only the DFT relaxation tells the two apart. There Yb is trivalent, with its 4f electrons held in the core, so their levels are left out of the gap. Our DFT code has no PAW file of Eu, Gd or Yb with 4f in the core, so VASP calculated these cells. The undoped ones are our DFT code's.", "check_against_measurements": "This method missed its check: for six elements, differences between mean shifts were 0.32 V off, where 0.25 was allowed and predicting no change gives 0.44. That supports a large change's direction, and not its size. The other quantities are unchecked. No measured shift was compared for Mo. No measured shift was compared for Yb.", "limits": "There is no silicon channel, gate metal or fixed charge, and the layer was put at the interface by hand. The potentials have no explicit long-range electrostatics. PET-MAD's energies favour large dipoles more than r²SCAN's do, so it probably exaggerates differences between layers. The slab's free faces can set its gap. The melt's height is fixed by an assumed volume for each oxide, which the added thickness mostly repeats.", "note": "This is one small glass. Its step scatters from glass to glass by 0.6 to 1.2 V, depending on the layer, so only the mean of many is a prediction. A state's shares are of its weight inside VASP's PAW spheres, and another division would give other shares.", "zero_of_the_shifts": "The blank only adds HfO₂ to HfO₂, which should shift nothing, yet its vacuum step lies 0.26 ± 0.05 V from that of the stack with no layer, for an unknown cause. So the zero of these shifts is unsure by about that much, and those from the blank were mostly more negative than the measured ones. This layer's mean shift is negative from the blank and positive from the stack with no layer, so the calculation doesn't show which way it moves a threshold.", "threshold_shift_of_all_cells_V": {"mean": -0.118, "standard_error": 0.078, "cells": 128, "mean_from_the_stack_with_no_layer": 0.147}, "r2SCAN": {"vacuum_step_hafnia_less_silica_eV": -1.187, "slab_gap_eV": 1.971, "highest_filled_state_shares": {"O": 0.91, "Si": 0.0, "Hf": 0.05, "Yb": 0.02, "Mo": 0.01}, "lowest_empty_state_shares": {"O": 0.25, "Si": 0.0, "Hf": 0.07, "Yb": 0.0, "Mo": 0.68}, "threshold_shift_V": -0.102, "largest_force_left_eV_per_angstrom": 0.147, "dopants": {"Mo": {"effective_coordination_number": 4.16, "oxygen_bond_angstrom": 1.816, "share_of_its_oxygens_on_Si": 0.11, "share_of_its_oxygens_on_Hf": 0.67}, "Yb": {"effective_coordination_number": 5.64, "oxygen_bond_angstrom": 2.225, "share_of_its_oxygens_on_Si": 0.4, "share_of_its_oxygens_on_Hf": 0.6}}, "Si_O_Si_bridges": 44, "oxygens_on_one_Si": 8, "O_O_bonds": 0}, "structure_from_the_learned_potentials": {"cell_angstrom": [10.5, 10.5, 30.0], "elements": "O O O Si O Si Si Si Si O O O Si O O Si O O Si O Si O O Si O Si O Si O Si O O O O O Si O O Si O Si O O O O O O Si O O O O O O O Si O Si Si Si Si O Si O O O O O Si O O O O Hf O Hf Hf O O O O O O O O O Hf Hf O O O Hf O Hf O O O O Hf O Hf O O O Hf O Hf Hf O O O O Hf Hf Hf O Hf Hf O Hf O O O Hf Hf Hf O O O Hf O Hf O O O O O O O O Hf O O O O O O O O Yb Yb O Mo O Yb Yb O O O Mo O O O Mo O Mo O O O O", "tags": "10100111100101111100001100001000111111010101001000010001111010110101010022122122122221112121112222212211211121221221111211112212122111212111122211111111111111111111111111", "positions_angstrom": [[2.462, 5.348, 10.714], [8.64, 5.703, 7.75], [2.116, 9.767, 9.272], [5.654, 4.928, 6.94], [6.681, 10.021, 9.049], [6.16, 1.05, 9.308], [9.339, 5.889, 13.002], [1.814, 6.462, 11.755], [1.539, 4.776, 9.471], [6.353, 4.644, 8.386], [8.553, 8.902, 7.631], [1.358, 2.384, 12.486], [1.719, 0.686, 8.73], [5.458, 0.321, 12.123], [6.57, 5.844, 11.367], [8.592, 0.802, 11.042], [4.887, 1.628, 10.162], [9.716, 1.897, 11.195], [2.967, 1.622, 6.161], [2.766, 3.223, 5.85], [8.082, 9.222, 9.129], [2.188, 3.916, 8.219], [7.764, 7.823, 9.933], [0.687, 2.446, 11.03], [8.873, 7.211, 5.602], [7.969, 4.474, 8.596], [9.904, 9.843, 5.59], [2.728, 4.519, 6.804], [8.467, 4.565, 12.66], [0.227, 0.651, 6.131], [0.451, 7.987, 6.972], [4.494, 1.259, 5.668], [4.157, 2.34, 12.869], [9.082, 10.062, 10.099], [8.227, 4.317, 10.148], [2.752, 8.384, 9.676], [1.572, 1.578, 10.028], [6.221, 8.348, 12.038], [8.563, 2.838, 6.208], [4.78, 2.419, 15.971], [8.208, 5.837, 6.179], [7.433, 1.553, 10.186], [2.876, 1.287, 7.756], [2.531, 6.74, 13.161], [8.455, 3.114, 7.822], [5.592, 3.574, 6.074], [0.372, 5.822, 12.361], [9.53, 8.482, 6.418], [0.432, 0.506, 7.747], [6.58, 5.996, 6.131], [1.726, 0.815, 5.469], [4.042, 9.19, 13.378], [4.114, 5.325, 7.065], [0.811, 6.047, 8.758], [7.326, 1.817, 5.793], [7.27, 7.319, 11.404], [10.233, 1.194, 14.263], [1.276, 1.739, 13.984], [4.878, 9.241, 11.985], [1.43, 6.865, 7.506], [5.182, 1.978, 11.726], [1.761, 5.754, 6.355], [7.328, 4.404, 11.506], [0.5, 3.858, 10.276], [8.563, 4.352, 5.523], [1.72, 7.754, 10.782], [5.712, 1.647, 7.907], [4.1, 8.756, 10.584], [5.797, 2.002, 6.336], [8.51, 0.32, 16.248], [2.737, 7.598, 8.136], [9.898, 2.016, 5.827], [8.195, 3.09, 22.717], [9.668, 10.089, 24.102], [4.683, 10.404, 16.367], [9.67, 3.09, 24.102], [1.831, 8.339, 22.999], [8.391, 8.137, 16.892], [0.464, 4.838, 24.47], [2.944, 6.589, 22.714], [2.298, 0.56, 14.406], [5.665, 6.591, 22.52], [8.523, 1.341, 24.53], [3.272, 4.84, 24.528], [8.193, 6.593, 22.718], [4.102, 10.49, 19.076], [0.53, 2.985, 20.448], [2.835, 8.737, 18.92], [0.464, 8.34, 24.473], [4.353, 8.222, 20.37], [5.664, 10.09, 22.521], [0.144, 10.198, 20.325], [9.6, 1.696, 19.971], [5.551, 6.585, 20.396], [0.418, 3.089, 22.514], [5.712, 1.339, 24.477], [2.946, 3.09, 22.714], [8.524, 8.342, 24.531], [4.418, 3.088, 24.104], [9.608, 4.642, 20.02], [7.081, 1.341, 23.006], [3.271, 1.34, 24.527], [3.308, 8.311, 17.055], [8.62, 4.986, 17.244], [7.083, 4.84, 23.004], [4.572, 2.801, 18.805], [6.712, 9.69, 16.585], [8.42, 1.407, 18.216], [0.415, 10.088, 22.515], [1.581, 3.362, 18.788], [0.416, 6.59, 22.515], [8.524, 4.842, 24.53], [0.513, 6.799, 20.369], [7.079, 8.341, 23.007], [1.833, 4.838, 22.999], [9.739, 2.455, 17.221], [8.285, 8.236, 19.072], [1.001, 3.077, 16.895], [4.471, 4.831, 20.636], [4.415, 10.089, 24.105], [6.437, 9.069, 18.552], [6.677, 10.499, 14.636], [1.546, 4.899, 20.89], [9.842, 6.74, 16.502], [1.832, 1.34, 22.998], [9.669, 6.59, 24.102], [1.213, 9.845, 18.752], [5.713, 4.839, 24.474], [6.493, 1.009, 17.726], [4.416, 6.588, 24.104], [5.667, 3.089, 22.52], [5.602, 9.907, 20.24], [1.626, 8.453, 20.897], [7.141, 6.402, 18.975], [3.271, 8.34, 24.526], [8.946, 10.118, 18.931], [0.463, 1.34, 24.47], [1.505, 1.301, 20.913], [6.972, 4.826, 20.849], [6.467, 1.284, 20.762], [5.785, 3.185, 20.392], [2.943, 10.09, 22.715], [8.192, 10.091, 22.718], [5.711, 8.34, 24.48], [6.332, 3.175, 11.804], [4.578, 6.277, 18.447], [7.403, 3.257, 18.918], [1.482, 3.128, 14.884], [1.984, 6.782, 19.021], [2.964, 4.921, 19.198], [4.491, 0.767, 14.246], [5.83, 5.233, 16.341], [8.22, 4.903, 18.925], [5.768, 7.922, 15.934], [2.715, 8.456, 15.014], [1.482, 5.451, 14.611], [9.632, 5.872, 14.593], [3.411, 6.201, 15.524], [9.765, 6.773, 18.636], [8.344, 0.921, 14.43], [9.634, 8.353, 20.606], [0.869, 7.553, 15.536], [2.608, 1.637, 17.199], [4.37, 1.494, 17.377], [8.244, 0.378, 12.573], [4.823, 6.564, 16.607], [0.815, 5.046, 16.65], [6.918, 8.261, 20.855], [7.797, 2.488, 14.516], [8.57, 7.184, 12.401]]}, "structure_after_r2SCAN": {"cell_angstrom": [10.5, 10.5, 30.0], "elements": "O O O Si O Si Si Si Si O O O Si O O Si O O Si O Si O O Si O Si O Si O Si O O O O O Si O O Si O Si O O O O O O Si O O O O O O O Si O Si Si Si Si O Si O O O O O Si O O O O Hf O Hf Hf O O O O O O O O O Hf Hf O O O Hf O Hf O O O O Hf O Hf O O O Hf O Hf Hf O O O O Hf Hf Hf O Hf Hf O Hf O O O Hf Hf Hf O O O Hf O Hf O O O O O O O O Hf O O O O O O O O Yb Yb O Mo O Yb Yb O O O Mo O O O Mo O Mo O O O O", "tags": "10100111100101111100001100001000111111010101001000010001111010110101010022122122122221112121112222212211211121221221111211112212122111212111122211111111111111111111111111", "positions_angstrom": [[2.474, 5.339, 10.701], [8.64, 5.703, 7.75], [2.132, 9.776, 9.274], [5.654, 4.928, 6.94], [6.681, 10.021, 9.049], [6.142, 1.046, 9.3], [9.35, 5.868, 12.945], [1.814, 6.467, 11.719], [1.541, 4.776, 9.462], [6.353, 4.644, 8.386], [8.553, 8.902, 7.631], [1.343, 2.392, 12.44], [1.719, 0.686, 8.73], [5.442, 0.337, 12.052], [6.563, 5.855, 11.356], [8.577, 0.824, 11.006], [4.855, 1.652, 10.119], [9.68, 1.932, 11.186], [2.967, 1.622, 6.161], [2.766, 3.223, 5.85], [8.082, 9.222, 9.129], [2.188, 3.916, 8.219], [7.787, 7.82, 9.927], [0.652, 2.466, 10.999], [8.873, 7.211, 5.602], [7.969, 4.474, 8.596], [9.904, 9.843, 5.59], [2.728, 4.519, 6.804], [8.468, 4.549, 12.623], [0.227, 0.651, 6.131], [0.451, 7.987, 6.972], [4.494, 1.259, 5.668], [4.118, 2.343, 12.809], [9.085, 10.088, 10.072], [8.22, 4.321, 10.144], [2.769, 8.388, 9.65], [1.529, 1.584, 10.011], [6.246, 8.377, 12.002], [8.563, 2.838, 6.208], [4.74, 2.399, 15.843], [8.208, 5.837, 6.179], [7.412, 1.572, 10.161], [2.876, 1.287, 7.756], [2.5, 6.774, 13.134], [8.455, 3.114, 7.822], [5.592, 3.574, 6.074], [0.366, 5.827, 12.277], [9.53, 8.482, 6.418], [0.432, 0.506, 7.747], [6.58, 5.996, 6.131], [1.726, 0.815, 5.469], [4.041, 9.194, 13.292], [4.114, 5.325, 7.065], [0.811, 6.047, 8.758], [7.326, 1.817, 5.793], [7.278, 7.321, 11.391], [10.211, 1.19, 14.204], [1.257, 1.71, 13.914], [4.896, 9.249, 11.921], [1.43, 6.865, 7.506], [5.156, 1.999, 11.677], [1.761, 5.754, 6.355], [7.31, 4.408, 11.492], [0.477, 3.876, 10.25], [8.563, 4.352, 5.523], [1.736, 7.759, 10.752], [5.712, 1.647, 7.907], [4.137, 8.743, 10.522], [5.797, 2.002, 6.336], [8.459, 0.317, 16.16], [2.737, 7.598, 8.136], [9.898, 2.016, 5.827], [8.182, 3.091, 22.497], [9.656, 10.09, 23.882], [4.637, 10.377, 16.23], [9.657, 3.09, 23.882], [1.818, 8.34, 22.779], [8.396, 8.113, 16.747], [0.451, 4.838, 24.25], [2.931, 6.59, 22.494], [2.268, 0.506, 14.294], [5.652, 6.592, 22.3], [8.51, 1.341, 24.31], [3.259, 4.84, 24.308], [8.18, 6.593, 22.498], [4.067, 10.481, 18.913], [0.505, 2.969, 20.254], [2.816, 8.726, 18.757], [0.451, 8.341, 24.252], [4.362, 8.223, 20.16], [5.651, 10.09, 22.301], [0.114, 10.195, 20.128], [9.574, 1.682, 19.812], [5.546, 6.592, 20.198], [0.405, 3.089, 22.294], [5.699, 1.34, 24.257], [2.933, 3.09, 22.494], [8.511, 8.342, 24.311], [4.405, 3.089, 23.884], [9.606, 4.599, 19.821], [7.068, 1.341, 22.786], [3.258, 1.341, 24.307], [3.311, 8.275, 16.911], [8.614, 4.975, 17.046], [7.07, 4.841, 22.784], [4.528, 2.8, 18.647], [6.668, 9.663, 16.439], [8.359, 1.397, 18.096], [0.402, 10.089, 22.295], [1.593, 3.329, 18.632], [0.403, 6.591, 22.295], [8.512, 4.843, 24.31], [0.511, 6.79, 20.179], [7.066, 8.342, 22.787], [1.82, 4.839, 22.779], [9.696, 2.441, 17.12], [8.278, 8.221, 18.899], [0.958, 3.034, 16.787], [4.482, 4.841, 20.432], [4.402, 10.09, 23.885], [6.406, 8.999, 18.36], [6.638, 10.523, 14.532], [1.538, 4.891, 20.687], [9.845, 6.719, 16.395], [1.819, 1.341, 22.778], [9.656, 6.591, 23.882], [1.176, 9.811, 18.564], [5.7, 4.84, 24.254], [6.431, 0.945, 17.643], [4.403, 6.589, 23.884], [5.654, 3.089, 22.3], [5.604, 9.914, 20.02], [1.628, 8.442, 20.696], [7.142, 6.398, 18.802], [3.258, 8.34, 24.306], [8.887, 10.11, 18.8], [0.45, 1.341, 24.25], [1.484, 1.29, 20.707], [6.974, 4.822, 20.65], [6.466, 1.29, 20.556], [5.779, 3.195, 20.192], [2.93, 10.091, 22.495], [8.179, 10.091, 22.498], [5.698, 8.34, 24.259], [6.307, 3.186, 11.775], [4.602, 6.256, 18.263], [7.362, 3.257, 18.715], [1.498, 3.089, 14.814], [1.977, 6.774, 18.84], [2.955, 4.907, 19.005], [4.471, 0.764, 14.164], [5.906, 5.26, 16.14], [8.212, 4.895, 18.731], [5.735, 7.94, 15.711], [2.691, 8.459, 14.898], [1.498, 5.415, 14.554], [9.671, 5.828, 14.521], [3.41, 6.103, 15.438], [9.736, 6.733, 18.494], [8.312, 0.949, 14.359], [9.643, 8.337, 20.413], [0.885, 7.505, 15.452], [2.551, 1.583, 17.055], [4.317, 1.463, 17.254], [8.221, 0.374, 12.522], [4.851, 6.55, 16.433], [0.816, 5.003, 16.56], [6.912, 8.27, 20.658], [7.774, 2.524, 14.447], [8.567, 7.179, 12.397]]}, "run_times": ["melt and quench of 2 cells with the learned potential PET-MAD, 64 runs (170 atoms): 2,215 to 4,688 s each on 4 vCPUs (AMD EPYC, Intel Xeon).", "r²SCAN relaxation in VASP, 128 runs (170 atoms): 1,305 to 7,396 s each on 16 vCPUs (AMD EPYC, Intel Xeon).", "HSE06 single point in VASP, 4 runs (170 atoms): 1,923 to 3,424 s each on 16 vCPUs (AMD EPYC, Intel Xeon)."]}